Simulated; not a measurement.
{"formula": "Pb3O4", "space_group": "P4_2/mbc", "property": "band gap under pressure", "method": {"name": "r²SCAN, from cells of slightly less and more volume with the shape and atoms relaxed, at 0 K", "program": "dft", "known_error": "In our tests of r²SCAN on nine mostly stiff crystals without moments, the gap's dE/d ln V was on average 1.0 eV from the measured one and its dE/dP 7 meV per GPa, though a soft crystal's error per GPa can be many times that."}, "notes": ["The slopes leave out spin–orbit coupling, which can change them.", "The remaining notes are on the crystal's structure and ground state.", "The gap in r²SCAN is typically 20 to 30% too narrow, by our tests."], "caution": "Some of these results are doubtful; see the notes after them.", "values": {"gap_slope_with_pressure_meV_per_GPa": 11.4, "gap_slope_with_log_volume_eV": -0.52, "least_direct_gap_slope_with_log_volume_eV": -0.8, "hydrostatic_bulk_modulus_GPa": 46.0}, "structure": {"cell": {"a": 8.904, "c": 6.628}, "sites": [["Pb", "4d", 0, 0.5, 0.25], ["Pb", "8h", 0.1453, 0.1642, 0], ["O", "8g", 0.329, 0.829, 0.25], ["O", "8h", 0.0946, 0.6341, 0]], "relaxed_in": "r²SCAN", "starting_structure": "a measured one from the Crystallography Open Database"}, "ground_state": {"method": "r²SCAN", "program": "dft", "energy_above_hull_meV_per_atom": 0, "band_gap_eV": 1.53, "band_gap_with_spin_orbit_eV": 1.48, "magnetic_order": "none"}, "notes_on_the_results": {"notes": ["With 2% less and more volume (steps of 0.02 in ln V), and the shape and atoms relaxed, the pressure changes by +0.97 and −0.87 GPa, which is a bulk modulus of 46.0 GPa. Each 1% of volume changes a by 0.41% and c by 0.18%.", "The r²SCAN gap changes by +9 meV when squeezed and by −12 meV when stretched, so dE/d ln V is −0.52 eV and dE/dP is 11.4 meV per GPa.", "The least direct gap changes by +15 meV when squeezed and by −17 meV when stretched, so its dE/d ln V is −0.80 eV and its dE/dP is 17.3 meV per GPa.", "Its elastic constants didn't settle whether the structure is mechanically stable, and these results are for it with its symmetry kept.", "A slope of under 1 eV in the volume is within the method's error, so even its sign is unsure."]}, "run_times": {"this_property": ["r²SCAN relaxation in a fixed cell, 5 runs (28 atoms, 72 k-points): from 10 s (1 step) to 36 s (3 steps) on 16 vCPUs (AMD EPYC), summing to 2.2 min.", "r²SCAN single point with band energies, 3 runs (28 atoms, 16 k-points, bands at 31 k-points): 9 to 10 s each on 16 vCPUs (AMD EPYC), summing to 28 s.", "Together these used 43 vCPU-minutes."]}}